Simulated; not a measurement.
{"formula": "Sc10Sb3As3", "space_group": "P-62m", "property": "plasma frequency and Fermi velocity", "method": {"name": "r²SCAN", "program": "The DFT code and BoltzTraP2 26.3.1", "known_error": "In our tests on 28 metals, its plasma frequencies missed the measured ones by 13% in the median and were mostly too high, most of all in the magnets Fe and FeSn, at 1.7 and 2.6 times the measured."}, "notes": ["BoltzTraP2 interpolated the bands from 884 irreducible k-points. The sums over the Fermi surface are at 300 K, without spin–orbit coupling. The plasma frequency is Drude's, unscreened. All electrons are taken to have one mean free path λ, which isn't calculated. Correlations that make electrons heavier are left out.", "These are the figures of the magnetic order that is given, and can change much with that order.", "The remaining notes are on the crystal's structure and ground state.", "r²SCAN can give a metal moments that are too large, or that the real one lacks, and can choose the wrong order."], "caution": "The crystal's structure or ground state is in some doubt; see the notes after the results.", "values": {"plasma_frequency_eV": 2.28, "rms_fermi_velocity_1e5_m_per_s": 2.68, "resistivity_times_mean_free_path_1e-16_ohm_m2": 27.9, "lowest_plasma_frequency_eV": 1.9, "highest_plasma_frequency_eV": 2.9, "resistivity_times_mean_free_path_along_best_axis_1e-16_ohm_m2": 18.0, "resistivity_times_mean_free_path_along_worst_axis_1e-16_ohm_m2": 38.3, "spin_polarisation_of_current_percent": 33}, "structure": {"cell": {"a": 8.216, "c": 5.798}, "sites": [["Sc", "3f", 0.2469, 0, 0], ["Sc", "3g", 0.7529, 0, 0.5], ["Sc", "4h", "1/3", "2/3", 0.2579], ["Sb", "3f", 0.6106, 0, 0], ["As", "3g", 0.3803, 0, 0.5]], "relaxed_in": "r²SCAN", "starting_structure": "a calculated one from the Alexandria database"}, "ground_state": {"method": "r²SCAN", "program": "dft", "energy_above_hull_meV_per_atom": 71, "magnetic_order": "ferromagnetic", "kind_of_order_is_decided_in_this_method": false}, "notes_on_the_results": {"notes": ["The plasma frequency is 1.90 eV in the ab plane and 2.90 along c, with a root mean square of 2.28.", "The resistivity times λ is 38.3 × 10⁻¹⁶ Ω m² in the ab plane and 18.0 along c, with a harmonic mean of 27.9.", "The mean plasma frequency is 1.86 eV for the majority spin and 1.32 eV for the minority spin, which add in squares. In these sums the two spins have 0.30 and 0.29 states per eV and atom, with root-mean-square velocities of 3.07 and 2.21 × 10⁵ m/s. With one relaxation time, the current's spin polarisation is 33%, in favour of the majority spin.", "The remaining notes are on the crystal's structure and ground state.", "The magnetic order is undecided, since the lowest states are too close to rank with confidence."]}, "run_times": {"this_property": ["r²SCAN single point with band energies, 10 runs (16 atoms, 324 k-points, spin-polarised): from 44 s (bands at 144 k-points) to 3.6 min (bands at 442 k-points) on 16 vCPUs, summing to 22 min.", "BoltzTraP2, band interpolation and Boltzmann transport, 5 runs (16 atoms, 15 bands): from 3 s (35 irreducible k-points) to 17 s (884 irreducible k-points) on 4 vCPUs (AMD EPYC), summing to 37 s.", "Together these used 5.8 vCPU-hours."]}}